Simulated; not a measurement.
{"formula": "RbCu2ZrCl8", "space_group": "P-1", "property": "relaxed structure and formation energy", "method": {"name": "r²SCAN+U+rVV10 (U = 3 eV on Cu)", "program": "dft", "known_error": "On oxides, oxysalts and halides of mono- and divalent Cu in our tests, each left out of the fit of its elements' energies, it missed measured formation enthalpies by 0.02 eV per atom on average. Its competing phases and elements may have used any of our builds. Put on one zero, their energies agreed within 0.13 meV per atom in nine of ten, but about one magnetic run in fifty ended in another state."}, "notes": ["The hull is built from a list of measured and predicted phases of these elements, in the same method. Most of those were relaxed by a learned potential and then loosely by DFT, which in a few left the potential's cell as it was.", "The energies of the metals with a U, and of O₂, F₂ and Cl₂, each have a shift that is fitted to measured formation enthalpies.", "A label such as Cl1 counts that element's sites, in the structure's order.", "The formation energy is relative to bcc Rb, Cu's fitted energy, ω-Zr (not its usual form) and Cl₂'s fitted energy.", "Our list of phases has no other structure of this formula, so none was compared.", "Its gap is called direct or indirect in the zone of the magnetic cell, which is twice as large as the crystal's primitive cell and folds its bands.", "In our tests on five chlorides and bromides, the gap in r²SCAN with a U was up to 1.5 eV too narrow.", "r²SCAN+U+rVV10 can choose the wrong magnetic order, or give one to a crystal that really has none."], "caution": "Some of these results are doubtful; see the notes after them.", "values": {"formation_energy_eV_per_atom": -1.546, "energy_above_hull_meV_per_atom": 48, "band_gap_eV": 0.49, "gap_is_direct": false, "least_direct_gap_eV": 0.5, "density_g_per_cm3": 3.08, "volume_Å3_per_atom": 26.39, "magnetic_order": "antiferromagnetic", "kind_of_order_is_decided_in_this_method": true, "net_moment_μB_per_formula_unit": 0.0, "dimensions_of_bonding": 3, "is_polar": false, "nearest_neighbours_Å": {"Cu–Cl": 2.22, "Zr–Cl": 2.42, "Rb–Cl": 3.25}, "neighbours": {"Rb": "10 Cl (8 at 3.25 to 3.52 and 2 at 3.96 Å)", "Cu": "4 Cl at 2.22 to 2.47 Å [CuCl₄, with angles of 96 to 149°]", "Zr": "6 Cl (2 at 2.42, 2 at 2.50 and 2 at 2.52 Å) [ZrCl₆ octahedron]", "Cl1": "1 Cu at 2.47 Å, 1 Zr at 2.52 Å (Cu–Cl–Zr 120°) and 2 Rb at 3.51 and 3.96 Å", "Cl2": "1 Zr at 2.42 Å and 1 Rb at 3.25 Å", "Cl3": "1 Cu at 2.26 Å and 1 Zr at 2.50 Å (Cu–Cl–Zr 104°)", "Cl4": "2 Cu at 2.22 and 2.29 Å (84° apart) and 2 Rb at 3.40 and 3.52 Å"}, "shortest_distances_of_other_pairs_Å": {"Cu–Cu": 3.01, "Cu–Zr": 3.76}, "lowest_mixture_of_other_formulas": [{"formula": "Cu2ZrCl6", "space_group": "P2_1/c", "share_of_atoms": 0.375, "formation_energy_eV_per_atom": -1.475, "structure_is_from": "our own calculations"}, {"formula": "Rb2ZrCl6", "space_group": "Fm-3m", "share_of_atoms": 0.375, "formation_energy_eV_per_atom": -2.273, "structure_is_from": "the Materials Project"}, {"formula": "CuCl2", "space_group": "C2/m", "share_of_atoms": 0.25, "formation_energy_eV_per_atom": -0.754, "structure_is_from": "the Materials Project"}], "energy_above_that_mixture_meV_per_atom": 48}, "structure": {"cell": {"a": 6.098, "b": 6.56, "c": 8.318, "alpha": 75.39, "beta": 79.84, "gamma": 85.08}, "sites": [["Rb", "1a", 0, 0, 0], ["Cu", "2i", 0.4821, 0.5229, 0.818], ["Zr", "1g", 0, 0.5, 0.5], ["Cl", "2i", 0.0906, 0.5255, 0.7779], ["Cl", "2i", 0.1674, 0.834, 0.3621], ["Cl", "2i", 0.363, 0.303, 0.4429], ["Cl", "2i", 0.4821, 0.2387, 0.0298]], "relaxed_in": "r²SCAN+U+rVV10 (U = 3 eV on Cu)", "before_relaxation": {"source": "a calculated one from the Alexandria database", "space_group": "P-1", "cell": {"a": 6.315, "b": 7.014, "c": 8.628, "alpha": 73.37, "beta": 81.75, "gamma": 86.18}, "sites": [["Rb", "1a", 0, 0, 0], ["Cu", "2i", 0.494, 0.5223, 0.8217], ["Zr", "1g", 0, 0.5, 0.5], ["Cl", "2i", 0.1194, 0.4977, 0.7679], ["Cl", "2i", 0.1595, 0.8232, 0.3671], ["Cl", "2i", 0.3453, 0.3196, 0.4288], ["Cl", "2i", 0.4999, 0.2485, 0.0318]]}}, "notes_on_the_results": {"notes": ["DFT reaches this structure both by itself and after a learned potential has taken the relaxation's first steps. No distortion of lower symmetry was looked for, except any that an order of spins or orbitals brings, so the crystal may be unstable against one.", "Through its 4 Cl, Cu shares an edge with 1 Cu, and corners with 2 Zr. Through its 6 Cl, Zr shares corners with 4 Cu. That count leaves out Rb.", "Occupations of the d shells' natural orbitals, out of 1 for each spin, with U = 3 eV on Cu: Cu, majority 1.00 × 3, 0.99 × 2 and minority 1.00 × 3, 0.99, 0.70.", "The electrons with a U may settle in several states, and this is the lowest that a search found in this cell."]}, "run_times": {"relaxation_and_ground_state": ["The learned potential PET-MAD, first guess at the structure, which DFT may not use (12 atoms): 14 s on 4 vCPUs (AMD EPYC).", "r²SCAN+U+rVV10 single point, 37 runs (spin-polarised): from 5 s (12 atoms, 48 k-points, light settings) to 49 s (24 atoms, 60 k-points) on 16 vCPUs, summing to 13 min.", "r²SCAN+U+rVV10 single point (12 atoms, 45 k-points, light settings): 26 s on 4 vCPUs (Intel Xeon).", "r²SCAN+U+rVV10 search for the lowest filling of the orbitals, 2 runs (12 atoms, spin-polarised, light settings): 35 s (12 k-points) and 39 s (8 k-points) on 4 vCPUs (Intel Xeon).", "r²SCAN+U+rVV10 search for the lowest filling of the orbitals (24 atoms, 8 k-points, spin-polarised, light settings): 20 s on 16 vCPUs (Intel Xeon).", "r²SCAN+U+rVV10 relaxation, 3 runs (12 atoms, spin-polarised): from 16 s (32 k-points, 2 steps) to 28 s (144 k-points, 6 steps) on 16 vCPUs, summing to 68 s.", "r²SCAN+U+rVV10 single point with band energies, 2 runs (24 atoms, 60 k-points, spin-polarised): 44 s (bands at 102 k-points) and 72 s (bands at 22 k-points) on 16 vCPUs.", "Together these used 4.4 vCPU-hours."]}}